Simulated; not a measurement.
{"formula": "Cu2Ga2Al", "space_group": "Pmmn", "property": "optical response and colour of a metal", "method": {"name": "r²SCAN", "program": "dft", "known_error": "In our tests on 21 metals, its reflectance near 633 nm missed the measured one by 4 percentage points in the median, but by 19 to 28 in copper, TiN and AuAl₂, and in an earlier test by 38 in VN."}, "notes": ["The spectrum is that of independent particles, without local fields or spin–orbit coupling. The free electrons' damping isn't calculated, but taken as 0.1 eV. The transitions between bands are smeared by 0.1 eV, and their lifetimes, which would smooth peaks and dips, are left out.", "A reflectance is a flat surface's at normal incidence, and the colour is that of its mirror reflection in daylight. They and ε are means over polarisations. The film is free-standing and has that mean ε, and the sunlight is AM1.5G. The sphere is far smaller than the wavelength, and a value for a range is a mean over photon energy.", "r²SCAN puts the filled d bands of Cu too high, so any transitions from them begin too low, in a true metal by some tenths of an eV.", "The lowest plasmon is taken as the first energy at which ε₁ rises through zero with an ε₂ under 2, or under 5 if that zero is sharp. The strongest peak of energy loss can lie far higher. Over 8 eV ε₁ often grazes zero, so the plasmon can be many eV wide, and another zero could have counted. Its energy hasn't been tested against measurement."], "structure": {"origin_choice": 2, "cell": {"a": 4.133, "b": 4.168, "c": 8.501}, "sites": [["Cu", "2a", 0.25, 0.25, 0.0038], ["Cu", "2a", 0.25, 0.25, 0.3359], ["Ga", "2b", 0.25, 0.75, 0.4978], ["Ga", "2b", 0.25, 0.75, 0.8223], ["Al", "2b", 0.25, 0.75, 0.1778]], "relaxed_in": "r²SCAN", "starting_structure": "a calculated one from the Alexandria database"}, "values": {"unscreened_plasma_energy_of_free_electrons_eV": 6.4, "least_unscreened_plasma_energy_over_polarisations_eV": 5.27, "polarisation_of_plasmon_and_onset": "along a", "lowest_plasmon_eV": 14.88, "interband_onset_eV": null, "reflectance_percent": {"450 nm": 71, "550 nm": 68, "633 nm": 67, "650 nm": 67}, "permittivity_at_633_nm": {"ε1": -8.1, "ε2": 35}, "interband_ε2": {"0.5 eV": 49, "0.75 eV": 48, "1 eV": 48, "1.25 eV": 36, "1.5 eV": 33, "2 eV": 34, "3 eV": 17, "5 eV": 5.7}, "plasmonic_quality_−ε1/ε2_at_633_nm": 0.23, "colour_CIELAB": {"L*": 86, "a*": 0, "b*": -2, "C*": 2}, "sunlight_absorbed_by_an_opaque_piece_percent": 30, "daylight_through_a_10_nm_film_percent": 11, "width_of_hyperbolic_range_eV": 0.0, "absorption_of_a_small_sphere_in_water_um2_per_um3": {"400 to 700 nm": 8.5, "700 to 1350 nm": 3.5}, "mean_interband_ε2_from_800_to_2500_nm": 43}, "ground_state": {"method": "r²SCAN", "program": "dft", "energy_above_hull_meV_per_atom": 35, "magnetic_order": "none"}, "notes_on_the_results": {"notes": ["The free electrons' plasma energy is 6.40 eV (6.9 along a, 6.9 along b and 5.3 along c). The plasmon is given for light polarised along a, where the crystal conducts best. With the transitions between bands, the lowest plasmon lies at 14.88 eV, where that polarisation's ε₁ rises through zero and ε₂, with the free electrons' part, is 0.52.", "For light polarised along a, the ε₂ of the transitions between bands is already over 1 at 0.3 eV, the lowest energy that is looked at, so no onset is given. A clear window, in which it stays under 1 just above the plasmon, is looked for only where the plasmon lies under 5 eV.", "At 633 nm, by axis, ε is −13 + 34i along a, −13 + 35i along b and 0.84 + 36i along c. Depending on the polarisation, it reflects 69% along a, 69% along b and 62% along c, a contrast of 6 points by the unrounded values.", "The absorption of a small sphere of it in water has no strong, clear peak between 0.5 and 5 eV, but rises to 85 μm² per μm³ by 5 eV. The sphere's plasmon needs ε₁ near −3.5 and a small ε₂.", "From 1.72 eV to 2.05 eV, ε₁ is negative for one polarisation and positive for another. But to count as hyperbolic it has to be larger in size than ε₂ in both, and no such range is 0.05 eV wide. Within that stretch it comes nearest at 1.96 eV, where ε is −13 + 34i along a, −13 + 35i along b and 0.84 + 36i along c.", "The remaining notes are on the crystal's structure and ground state.", "The crystal's relaxation began in space group P2_1/m with 10 atoms in the primitive cell, and ended within 0.03 Å of the higher symmetry of space group Pmmn."]}, "run_times": {"this_property": ["r²SCAN single point with independent-particle optics (10 atoms, 432 k-points, 216-point k-mesh for the optics, 116 bands, k·p interpolation between the k-points): 38 s on 16 vCPUs (AMD EPYC)."]}}